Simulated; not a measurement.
{"formula": "Mg5ZrZn6", "space_group": "Cmmm", "property": "Bader charges", "method": {"name": "r²SCAN, with Bader's analysis of the density", "program": "our DFT code", "known_error": "In our tests on over 100 crystals, our DFT code's and VASP's mean charges of an element differed by 0.01 e in the median, and by about 0.3 e at most, in perchlorates, where our DFT code's match a calculation with all the electrons."}, "notes": ["Sites are numbered by element in the order of the structure's list, and are given only where an element's atoms differ by 0.05 e or more.", "A Bader charge is not an oxidation state: in a salt it's usually smaller, and in an alloy it also counts how the atoms share the space.", "Our own script averages the atoms' charges, and gives any maximum of the density on a bond between two like atoms of a non-metal or metalloid to those atoms.", "Electrons between the atoms, as in an electride, count as an atom's unless the density has a maximum there."], "values": {"mean_charges_e": {"Mg": 1.54, "Zr": 1.12, "Zn": -1.47}, "charges_of_unlike_sites_e": {"Zn1": -1.38, "Zn2": -1.51}, "mean_basin_volumes_Å3": {"Mg": 6.4, "Zr": 17.1, "Zn": 26.8}}, "structure": {"cell": {"a": 4.509, "b": 13.792, "c": 6.74}, "sites": [["Mg", "2a", 0, 0, 0], ["Mg", "4i", 0, 0.3295, 0], ["Mg", "4j", 0, 0.3354, 0.5], ["Zr", "2d", 0, 0, 0.5], ["Zn", "4l", 0, 0.5, 0.2381], ["Zn", "8n", 0, 0.1668, 0.2533]], "relaxed_in": "r²SCAN", "starting_structure": "a calculated one from the Alexandria database"}, "ground_state": {"method": "r²SCAN", "program": "our DFT code", "energy_above_hull_meV_per_atom": 66, "magnetic_order": "none"}, "notes_on_the_results": {"notes": ["The remaining notes are on the crystal's structure and ground state.", "The crystal's relaxation began in space group P2/m with 12 atoms in the primitive cell, and ended within 0.03 Å of the higher symmetry of space group Cmmm."]}, "run_times": {"this_property": ["Our DFT code, r²SCAN single point with Bader charges (12 atoms, 400 k-points): 15 s on 16 vCPUs (AMD EPYC)."]}}